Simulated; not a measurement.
{"formula": "Sr8CuGa2", "space_group": "C2/m", "property": "electric field gradients and quadrupole couplings", "method": {"name": "r²SCAN", "program": "dft", "known_error": "These runs use the DFT code's usual PAW data, as the ground state did."}, "notes": ["The gradients are for atoms at rest. Vzz is the tensor's principal value of largest size. A coupling is the size of eQVzz/h, for the isotope's tabulated quadrupole moment Q (Stone, IAEA, INDC(NDS)-0833, 2021). A site's number counts its element's sites in the structure's order.", "The gradients are those of the magnetic state, whose order, uneven filling of the orbitals or slight distortion can give a site a gradient or an asymmetry that the structure's symmetry forbids. Where it makes a site's atoms differ, the largest is given. An NQR line leaves out the hyperfine field of that order, which would split it."], "caution": "Some of these results are doubtful; see the notes after them.", "values": {"sites": {"Sr1": {"Vzz_1e21_V_per_m2": 3.61, "asymmetry": 0.74, "isotope": "87Sr", "quadrupole_coupling_size_MHz": 26.6, "highest_NQR_line_MHz": 4.23}, "Sr2": {"Vzz_1e21_V_per_m2": 0.39, "asymmetry": 0.73, "isotope": "87Sr", "quadrupole_coupling_size_MHz": 2.89, "highest_NQR_line_MHz": 0.461}, "Sr3": {"Vzz_1e21_V_per_m2": 1.94, "asymmetry": 0.42, "isotope": "87Sr", "quadrupole_coupling_size_MHz": 14.3, "highest_NQR_line_MHz": 2.36}, "Sr4": {"Vzz_1e21_V_per_m2": -3.18, "asymmetry": 0.87, "isotope": "87Sr", "quadrupole_coupling_size_MHz": 23.4, "highest_NQR_line_MHz": 3.65}, "Cu": {"Vzz_1e21_V_per_m2": 1.7, "asymmetry": 0.93, "Vzz_axis": "along b", "isotope": "63Cu", "quadrupole_coupling_size_MHz": 9.05, "highest_NQR_line_MHz": 5.14}, "Ga": {"Vzz_1e21_V_per_m2": -5.05, "asymmetry": 0.67, "isotope": "69Ga", "quadrupole_coupling_size_MHz": 20.9, "highest_NQR_line_MHz": 11.2}}}, "structure": {"cell": {"a": 20.331, "b": 5.54, "c": 7.784, "beta": 106.71}, "sites": [["Sr", "4i", 0.0952, 0, 0.442], ["Sr", "4i", 0.167, 0, 0.964], ["Sr", "4i", 0.2909, 0, 0.6802], ["Sr", "4i", 0.4646, 0, 0.2004], ["Cu", "2a", 0, 0, 0], ["Ga", "4i", 0.3148, 0, 0.2881]], "relaxed_in": "r²SCAN", "starting_structure": "a calculated one from the Alexandria database"}, "ground_state": {"method": "r²SCAN", "program": "dft", "energy_above_hull_meV_per_atom": null, "magnetic_order": "antiferromagnetic"}, "notes_on_the_results": {"notes": ["At Sr1, Sr2, Sr3, Sr4 and Ga, a coarser mesh of k-points may change the gradient by up to a quarter, or by 0.04 × 10²¹ V/m² where it is small.", "Where the asymmetry is near 1, Vzz's sign and axis say little.", "The remaining notes are on the crystal's structure and ground state.", "Only some starts reach its moments, and DFT often gives such a metal moments that the real one lacks, so this one's may not be real.", "We don't give the energy above the hull, which is in doubt."]}, "run_times": {"this_property": ["r²SCAN single point with electric field gradients (11 atoms, 480 k-points, spin-polarised): 11 min on 16 vCPUs (Intel Xeon).", "r²SCAN single point with electric field gradients on a coarser k-mesh as a check (11 atoms, 243 k-points, spin-polarised): 3.1 min on 16 vCPUs (Intel Xeon).", "Together these used 3.7 vCPU-hours."]}}